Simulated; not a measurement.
{"series": "Cl on N's site in AlN, at each charge, as a scatterer of heat", "what_changes": "the charge", "about": "These values are gathered from the members' own records, and the series may have further members that aren't given here. A pair of members is compared in the methods that have both. The methods disagree on it if two put it in opposite orders, each by more than any stated margin, and it's otherwise too close to tell if one is within that margin. Signs are counted likewise. A percentage is null where the mean size is within the margin. Agreement between methods doesn't show that they're right.", "quantities": [{"quantity": "the thermal resistivity that 1e20 defects per cm³ add at 300 K, in m K/kW", "methods_and_checks": ["Each value is from VASP's force constants in that method, our T-matrix for one defect, and phono3py's Boltzmann equation, with our own sum over the three lowest branches. HSE06 and PBEsol take part of their force constants from r²SCAN, so the three aren't independent. Scattering by free carriers is left out, and for dopants that give them the measured added resistivity is typically four times r²SCAN's. For other impurities r²SCAN's is typically off by a factor of 1.6, either way. Both missed our pass mark of 1.5. Defects nearly always lower the conductivity, so the tally of signs says little here."], "members": [{"member": "a charge of +2", "r²SCAN": 3.11, "HSE06": 3.18, "PBEsol": 3.64}, {"member": "a charge of 0", "note": "In r²SCAN the guest has moved 0.7 Å off the site of the N that it replaces, so it isn't a plain substitution.", "r²SCAN": 7.87, "HSE06": 8.49, "PBEsol": 9.14}], "agreement": {"all methods": {"on_each_member's_sign": {"agree": 2, "disagree": 0}, "on_each_pair's_order": {"agree": 1, "disagree": 0}}, "HSE06 against r²SCAN": {"on_each_member's_sign": {"agree": 2, "disagree": 0}, "on_each_pair's_order": {"agree": 1, "disagree": 0}, "mean_difference": 0.345, "mean_absolute_difference_as_percent_of_the_mean_size": 6.3, "mean_absolute_difference_in_changes_between_members_as_percent_of_their_mean_size": 11.6}, "PBEsol against r²SCAN": {"on_each_member's_sign": {"agree": 2, "disagree": 0}, "on_each_pair's_order": {"agree": 1, "disagree": 0}, "mean_difference": 0.9, "mean_absolute_difference_as_percent_of_the_mean_size": 16.4, "mean_absolute_difference_in_changes_between_members_as_percent_of_their_mean_size": 15.5}}}, {"quantity": "the fall in the conductivity, as a mean over directions, at 300 K with 1e20 defects per cm³, in per cent", "methods_and_checks": ["Each value is from VASP's force constants in that method, our T-matrix for one defect, and phono3py's Boltzmann equation, with our own sum over the three lowest branches. HSE06 and PBEsol take part of their force constants from r²SCAN, so the three aren't independent. Scattering by free carriers is left out, and for dopants that give them the measured added resistivity is typically four times r²SCAN's. For other impurities r²SCAN's is typically off by a factor of 1.6, either way. Both missed our pass mark of 1.5. Defects nearly always lower the conductivity, so the tally of signs says little here."], "members": [{"member": "a charge of +2", "r²SCAN": 51.3, "HSE06": 51.6, "PBEsol": 52.8}, {"member": "a charge of 0", "note": "In r²SCAN the guest has moved 0.7 Å off the site of the N that it replaces, so it isn't a plain substitution.", "r²SCAN": 72.7, "HSE06": 73.9, "PBEsol": 73.8}], "agreement": {"margin": 1.0, "all methods": {"on_each_member's_sign": {"agree": 2, "disagree": 0}, "on_each_pair's_order": {"agree": 1, "disagree": 0}}, "HSE06 against r²SCAN": {"on_each_member's_sign": {"agree": 2, "disagree": 0}, "on_each_pair's_order": {"agree": 1, "disagree": 0}, "mean_difference": 0.75, "mean_absolute_difference_as_percent_of_the_mean_size": 1.2, "mean_absolute_difference_in_changes_between_members_as_percent_of_their_mean_size": 4.2}, "PBEsol against r²SCAN": {"on_each_member's_sign": {"agree": 2, "disagree": 0}, "on_each_pair's_order": {"agree": 1, "disagree": 0}, "mean_difference": 1.3, "mean_absolute_difference_as_percent_of_the_mean_size": 2.1, "mean_absolute_difference_in_changes_between_members_as_percent_of_their_mean_size": 1.9}}}, {"quantity": "the guest's mean stiffness against being moved alone, as a change in per cent from that of the atom that it replaces", "methods_and_checks": ["Each value is from VASP's force constants in that method, our T-matrix for one defect, and phono3py's Boltzmann equation, with our own sum over the three lowest branches. HSE06 and PBEsol take part of their force constants from r²SCAN, so the three aren't independent. Scattering by free carriers is left out, and for dopants that give them the measured added resistivity is typically four times r²SCAN's. For other impurities r²SCAN's is typically off by a factor of 1.6, either way. Both missed our pass mark of 1.5."], "members": [{"member": "a charge of +2", "r²SCAN": -49.0, "HSE06": -50.0, "PBEsol": -51.0}, {"member": "a charge of 0", "note": "In r²SCAN the guest has moved 0.7 Å off the site of the N that it replaces, so it isn't a plain substitution.", "r²SCAN": -39.0, "HSE06": -39.0, "PBEsol": -40.0}], "agreement": {"margin": 2.0, "all methods": {"on_each_member's_sign": {"agree": 2, "disagree": 0}, "on_each_pair's_order": {"agree": 1, "disagree": 0}}, "HSE06 against r²SCAN": {"on_each_member's_sign": {"agree": 2, "disagree": 0}, "on_each_pair's_order": {"agree": 1, "disagree": 0}, "mean_difference": -0.5, "mean_absolute_difference_as_percent_of_the_mean_size": 1.1, "mean_absolute_difference_in_changes_between_members_as_percent_of_their_mean_size": 10.0}, "PBEsol against r²SCAN": {"on_each_member's_sign": {"agree": 2, "disagree": 0}, "on_each_pair's_order": {"agree": 1, "disagree": 0}, "mean_difference": -1.5, "mean_absolute_difference_as_percent_of_the_mean_size": 3.4, "mean_absolute_difference_in_changes_between_members_as_percent_of_their_mean_size": 10.0}}}]}